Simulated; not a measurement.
{"formula": "Gd2Pd2In", "space_group": "P4/mbm", "property": "Bader charges", "method": {"name": "r²SCAN, with Bader's analysis of the density", "program": "our DFT code", "known_error": "In our tests on over 100 crystals, our DFT code's and VASP's mean charges of an element differed by 0.01 e in the median, and by about 0.3 e at most, in perchlorates, where our DFT code's match a calculation with all the electrons."}, "notes": ["A Bader charge is not an oxidation state: in a salt it's usually smaller, and in an alloy it also counts how the atoms share the space.", "Our own script averages the atoms' charges, and gives any maximum of the density on a bond between two like atoms of a non-metal or metalloid to those atoms.", "Electrons between the atoms, as in an electride, count as an atom's unless the density has a maximum there.", "The remaining notes are on the crystal's structure and ground state.", "r²SCAN can choose the wrong magnetic order in a metal."], "caution": "The crystal's structure or ground state is in some doubt; see the notes after the results.", "structure": {"cell": {"a": 7.72, "c": 3.767}, "sites": [["Gd", "4g", 0.1751, 0.6751, 0], ["Pd", "4h", 0.3722, 0.8722, 0.5], ["In", "2b", 0, 0, 0.5]], "relaxed_in": "r²SCAN", "starting_structure": "a calculated one from the Materials Project"}, "values": {"mean_charges_e": {"Gd": 1.52, "Pd": -1.27, "In": -0.49}, "mean_basin_volumes_Å3": {"Gd": 17.9, "Pd": 24.4, "In": 27.7}}, "ground_state": {"method": "r²SCAN", "program": "our DFT code", "energy_above_hull_meV_per_atom": 0, "magnetic_order": "antiferromagnetic"}, "notes_on_the_results": {"notes": ["The remaining notes are on the crystal's structure and ground state.", "Learned potentials relaxed some other structures of this formula and put them higher, and DFT didn't calculate them, so one may still be lower."]}, "run_times": {"this_property": ["Our DFT code, r²SCAN single point with Bader charges (20 atoms, 200 k-points, spin-polarised): 65 s on 16 vCPUs (AMD EPYC)."]}}